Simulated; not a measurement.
{"formula": "CaAl4S7", "space_group": "Pmn2_1", "property": "point defect", "of": {"defect": "Li on Ca's site"}, "method": {"name": "HSE06 supercell at one k-point, with the atoms held where r²SCAN left them after a search in PBEsol, and corrected for its size", "program": "VASP 6.6.1, with our DFT code for the band gap and the permittivities, and pydefect 0.10.1 for the correction", "known_error": "Only two deep acceptors' levels were checked, which were 0.06 and 0.13 eV deeper than measured; it binds localised holes less deeply than our study in r²SCAN, by up to 2 eV in the widest gaps."}, "notes": ["Charges from +3 to −1 were calculated, in a supercell of 96 atoms whose images lie 12.5 Å apart. There, at one mean-value k-point, away from Γ, VASP relaxed 14 defect structures with PBEsol, and then, with r²SCAN, the best at each charge that the defect held. A relaxation stops, often at its first step in the second functional, once it is predicted to gain under 4 meV more in the first or 8 meV in the second, and that gain is counted. One that runs out of steps may have up to 50 meV left. The size correction (after Kumagai and Oba) uses a static permittivity of 6.9 to 8.2 by axis.", "The remaining notes are on the crystal's structure and ground state.", "The gap in r²SCAN is typically 20 to 30% too narrow, by our tests."], "caution": "Some of these results are doubtful; see the notes after them.", "structure": {"cell": {"a": 15.119, "b": 6.263, "c": 6.065}, "sites": [["Ca", "2a", 0, 0.0793, 0], ["Al", "4b", 0.1203, 0.6522, 0.2228], ["Al", "4b", 0.2493, 0.8352, 0.7341], ["S", "2a", 0, 0.812, 0.3603], ["S", "4b", 0.1184, 0.7286, 0.8612], ["S", "4b", 0.1191, 0.3064, 0.3114], ["S", "4b", 0.2448, 0.8176, 0.3543]], "relaxed_in": "r²SCAN", "starting_structure": "a guess, made by putting other elements into another crystal's structure, and relaxing or resizing it with learned potentials"}, "values": {"stable_charges": null, "transition_levels": null}, "ground_state": {"method": "r²SCAN", "program": "our DFT code", "energy_above_hull_meV_per_atom": 53, "magnetic_order": "none"}, "notes_on_the_results": {"notes": ["VASP then ran HSE06 on four of the defect's structures and on the perfect cell, with the atoms held. Those are the states that were stable in r²SCAN or might become so, and the hybrid hasn't tested any other charge. The valence-band top is the perfect cell's highest level, moved by r²SCAN's step from its k-point to the true top, and the gap of 4.5 eV is HSE06's by our DFT code.", "Its levels in HSE06 aren't settled, since not every run finished soundly.", "Counting from the valence-band top, the study from r²SCAN's energies, in the same gap, has (+1/0) unsettled at 0.09 eV; (0/−1) at 1.25 eV. That study's energy at a charge of 0 isn't plain r²SCAN's, whose self-interaction tends to spread a carrier. The trapped hole's energy is taken from its orbital, as calculated in the same structure without that carrier.", "These further numbers aren't settled. By HSE06's own states, at +1, 0 and −1, (+1/0) lies 0.69 eV above the valence-band top, and (0/−1) lies 0.74 eV above the valence-band top."]}, "run_times": {"this_property": ["Our DFT code, r²SCAN single point (24 atoms, 18 k-points): 22 s on 4 vCPUs (AMD EPYC).", "Our DFT code, HSE06 single point with band energies (24 atoms, 12 k-points, bands at 5 k-points): 2.7 min on 16 vCPUs (AMD EPYC).", "Our DFT code, r²SCAN single point with band energies (24 atoms, 36 k-points, bands at 4 k-points): 35 s on 4 vCPUs (AMD EPYC).", "Our DFT code, r²SCAN DFPT Γ-point phonons, permittivity and Born charges with their ground state (24 atoms, 18 k-points, further k-points of its own for the field's response): 76 s on 16 vCPUs (AMD EPYC).", "pydefect, finite-size charge corrections, 25 runs: 2 to 4 s each on 4 vCPUs (AMD EPYC), summing to 66 s.", "Its runs, timed or not, include those on the perfect crystal, and the semilocal search for the defect's structures."]}}